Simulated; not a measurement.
{"formula": "CuMg2GaSe4", "space_group": "I-42m", "property": "point defect", "of": {"defect": "Ga on Mg's site"}, "method": {"name": "HSE06 supercell at one k-point, with the atoms held where r²SCAN left them after a search in PBEsol, and corrected for its size", "program": "VASP 6.6.1, with our DFT code for the band gap and the permittivities, and pydefect 0.10.1 for the correction"}, "notes": ["Charges from +1 to −1 were calculated, in a supercell of 48 atoms whose images lie 10.8 Å apart. There, at one mean-value k-point, away from Γ, VASP relaxed eleven defect structures with PBEsol, and then, with r²SCAN, the best at each charge that the defect held. A relaxation stops, often at its first step in the second functional, once it is predicted to gain under 4 meV more in the first or 8 meV in the second, and that gain is counted. One that runs out of steps may have up to 50 meV left. The size correction (after Kumagai and Oba) uses a static permittivity of 8.4 to 8.6 by axis.", "Only the nearest neighbours are listed, so longer bonds may be left out.", "A shallow level's depth isn't the hybrid's own, since the model takes its mass and permittivity from the study in r²SCAN.", "The remaining notes are on the crystal's structure and ground state.", "r²SCAN puts Cu's and Ag's filled d levels too high, so such a compound's gap is typically 0.6 to 1.1 eV too narrow, and can close."], "structure": {"cell": {"a": 5.779, "c": 11.509}, "sites": [["Cu", "2a", 0, 0, 0], ["Mg", "4d", 0, 0.5, 0.25], ["Ga", "2b", 0, 0, 0.5], ["Se", "8i", 0.2481, 0.2481, 0.3837]], "relaxed_in": "r²SCAN", "starting_structure": "a calculated one, made by putting other elements into a structure from the Materials Project or the Crystallography Open Database and relaxing it with the learned potential PET-OMat"}, "values": {"host_band_gap_eV": 2.21, "stable_charges": [1, 0], "further_charges_may_be_stable": true, "transition_levels": [{"charges": "+1/0", "above_valence_band_eV": 2.18, "below_conduction_band_eV": 0.03, "kind": "shallow donor"}]}, "ground_state": {"method": "r²SCAN", "program": "our DFT code", "energy_above_hull_meV_per_atom": 30, "magnetic_order": "none"}, "notes_on_the_results": {"notes": ["VASP then ran HSE06 on four of the defect's structures and on the perfect cell, with the atoms held. Those are the states that were stable in r²SCAN or might become so, and the hybrid hasn't tested any other charge. The valence-band top is the perfect cell's highest level, moved by r²SCAN's step from its k-point to the true top, and the gap of 2.2 eV is HSE06's by our DFT code.", "As the Fermi level rises through the gap, the defect's charge goes from +1 to 0. (+1/0) is shallow: no deeper state of its electron was found, and a hydrogen-like model with a calculated band mass of 0.18 free-electron masses binds it by roughly 0.034 eV. No negative state was found to be stable in the gap (but no starting structure put a second electron into the first one's distortion).", "Counting from the valence-band top, the study from r²SCAN's energies, in the same gap, has (+1/0) at 1.98 eV. That study's energy at a charge of 0 isn't plain r²SCAN's, whose self-interaction tends to spread a carrier. The trapped electron's energy is taken from its orbital, as calculated in the same structure without that carrier. Not all of that study's levels are settled.", "At a charge of +1, it has 4 Se at 2.45 Å, where Mg had 4 Se at 2.56 Å."], "on_the_method": {"known_error": "This sort of defect wasn't checked systematically, but donors' levels deeper than 0.1 eV were 0.3 eV from measured ones on average, and anion vacancies' 0.5 eV."}}, "run_times": {"this_property": ["Our DFT code, r²SCAN single point (8 atoms, 75 k-points): 12 s on 4 vCPUs (Intel Xeon Platinum 8488C).", "Our DFT code, HSE06 single point with band energies (8 atoms, 75 k-points, bands at 2 k-points): 62 s on 16 vCPUs (AMD EPYC).", "Our DFT code, r²SCAN single point with band energies (8 atoms, 5×5×5 k-mesh, bands at 4 k-points): 7 s on 4 vCPUs (Intel Xeon 6975P-C).", "Our DFT code, r²SCAN DFPT Γ-point phonons, permittivity and Born charges with their ground state (8 atoms, 147 k-points, further k-points of its own for the field's response): 2.2 min on 4 vCPUs (Intel Xeon 6975P-C).", "pydefect, finite-size charge corrections, 20 runs: 1 to 3 s each on 4 vCPUs, summing to 42 s.", "Its runs, timed or not, include those on the perfect crystal, and the semilocal search for the defect's structures."]}}